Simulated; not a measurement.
{"formula": "Zr2Cu2In", "space_group": "Cmmm", "property": "electric field gradients and quadrupole couplings", "method": {"name": "r²SCAN", "program": "dft", "known_error": "In our tests on 74 crystals, none a known magnet or with a U, 83 quadrupole couplings lay typically 10% from the measured ones, but small ones can be far off, and in four salts with nearly degenerate d orbitals Fe's Mössbauer splittings were mostly 1.6 to 3 times too large."}, "notes": ["The gradients are for atoms at rest. Vzz is the tensor's principal value of largest size. A coupling is the size of eQVzz/h, for the isotope's tabulated quadrupole moment Q (Stone, IAEA, INDC(NDS)-0833, 2021).", "Spin–orbit coupling is left out, which can move the gradients at and beside In. In our tests it moved some heavy elements' by next to nothing, and Bi's in Bi₂Se₃ by over half.", "The gradients are those of the magnetic state, whose order, uneven filling of the orbitals or slight distortion can give a site a gradient or an asymmetry that the structure's symmetry forbids. Where it makes a site's atoms differ, the largest is given. An NQR line leaves out the hyperfine field of that order, which would split it."], "caution": "Some of these results are doubtful; see the notes after them.", "structure": {"cell": {"a": 4.126, "b": 13.363, "c": 3.288}, "sites": [["Zr", "4i", 0, 0.1337, 0], ["Cu", "4j", 0, 0.3004, 0.5], ["In", "2c", 0.5, 0, 0.5]], "relaxed_in": "r²SCAN", "starting_structure": "a calculated one, made by putting other elements into a structure from the Materials Project or the Crystallography Open Database and relaxing it with the learned potential PET-OMat"}, "values": {"sites": {"Zr": {"Vzz_1e21_V_per_m2": -4.06, "asymmetry": 0.53, "isotope": "91Zr", "quadrupole_coupling_size_MHz": 17.3, "highest_NQR_line_MHz": 4.94}, "Cu": {"Vzz_1e21_V_per_m2": 4.06, "asymmetry": 0.64, "Vzz_axis": "along c", "isotope": "63Cu", "quadrupole_coupling_size_MHz": 21.6, "highest_NQR_line_MHz": 11.5}, "In": {"Vzz_1e21_V_per_m2": 10.4, "asymmetry": 0.99, "isotope": "115In", "quadrupole_coupling_size_MHz": 195, "highest_NQR_line_MHz": 29.7}}}, "ground_state": {"method": "r²SCAN", "program": "dft", "energy_above_hull_meV_per_atom": 46, "magnetic_order": "antiferromagnetic"}, "notes_on_the_results": {"notes": ["By Löwdin's projections, Cu's d orbitals hold 9.64 electrons, and dxy + dx²−y² − (dxz + dyz)/2 − dz² is −0.02, with z along the axis of Vzz. These counts move charge from anions to cations, so they compare only between sites with like neighbours, and to about 0.03 electron. A positive imbalance makes Vzz more positive, but uneven p orbitals, which aren't counted, often outweigh it.", "At Zr and In, a coarser mesh of k-points may change the gradient by up to a quarter, or by 0.04 × 10²¹ V/m² where it is small.", "Where the asymmetry is near 1, Vzz's sign and axis say little.", "The remaining notes are on the crystal's structure and ground state.", "The crystal lies 46 meV per atom above another structure of this formula, one from OQMD in space group P4_2/mnm.", "DFT often gives a metal weak moments that the real one lacks, so this one's may not be real."]}, "run_times": {"this_property": ["r²SCAN single point with electric field gradients, 2 runs (10 atoms, spin-polarised): 40 s (1,040 k-points) and 63 s (2,240 k-points) on 16 vCPUs (AMD EPYC).", "r²SCAN single point (10 atoms, 480 k-points, spin-polarised): 30 s on 16 vCPUs (AMD EPYC).", "Together these used 35 vCPU-minutes."]}}